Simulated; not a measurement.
{"formula": "RbY2InSe4", "space_group": "P-6m2", "property": "relaxed structure and formation energy", "method": {"name": "r²SCAN+rVV10", "program": "dft"}, "notes": ["A learned potential took the relaxation's first steps, and DFT finished it. No distortion of lower symmetry was looked for, except any that an order of spins or orbitals brings, so the crystal may be unstable against one.", "The hull is built from a list of measured and predicted phases of these elements, in the same method. Most of those were relaxed by a learned potential and then loosely by DFT, which in a few left the potential's cell as it was.", "In our tests the cohesive energies of 22 transition metals missed by 0.4 eV per atom on average, and a compound carries its elements' errors in proportion.", "A label such as Se1 counts that element's sites, in the structure's order.", "The formation energy is relative to bcc Rb, hcp Y (ferromagnetic in r²SCAN+rVV10, unlike the real metal; the moments lower that metal by about 40 meV per Y atom), fcc In and trigonal Se.", "Our list of phases has no other structure of this formula, so none was compared.", "The gap in r²SCAN+rVV10 is typically 20 to 30% too narrow, by our tests."], "structure": {"cell": {"a": 4.146, "c": 15.624}, "sites": [["Rb", "1a", 0, 0, 0], ["Y", "2h", "1/3", "2/3", 0.2549], ["In", "1f", "2/3", "1/3", 0.5], ["Se", "2g", 0, 0, 0.357], ["Se", "2i", "2/3", "1/3", 0.1536]], "relaxed_in": "r²SCAN+rVV10", "before_relaxation": {"source": "a calculated one from the Open Quantum Materials Database", "space_group": "P-6m2", "cell": {"a": 4.188, "c": 15.732}, "sites": [["Rb", "1a", 0, 0, 0], ["Y", "2h", "1/3", "2/3", 0.2552], ["In", "1f", "2/3", "1/3", 0.5], ["Se", "2g", 0, 0, 0.357], ["Se", "2i", "2/3", "1/3", 0.1543]]}}, "values": {"formation_energy_eV_per_atom": -1.768, "energy_above_hull_meV_per_atom": 20, "cohesive_energy_eV_per_atom": 4.64, "band_gap_eV": 1.56, "gap_is_direct": false, "least_direct_gap_eV": 2.39, "density_g_per_cm3": 4.95, "volume_Å3_per_atom": 29.07, "magnetic_order": "none", "dimensions_of_bonding": 3, "is_polar": false, "nearest_neighbours_Å": {"Y–Se": 2.87, "In–Se": 3.27, "Rb–Se": 3.39}, "neighbours": {"Rb": "6 Se at 3.39 Å [RbSe₆ trigonal prism]", "Y": "6 Se (3 at 2.87 and 3 at 2.88 Å) [YSe₆ octahedron]", "In": "6 Se at 3.27 Å [InSe₆ trigonal prism]", "Se1": "3 Y at 2.88 Å and 3 In at 3.27 Å", "Se2": "3 Y at 2.87 Å and 3 Rb at 3.39 Å"}, "lowest_mixture_of_other_formulas": [{"formula": "RbYSe2", "space_group": "R-3m", "share_of_atoms": 0.5, "formation_energy_eV_per_atom": -2.043, "structure_is_by_analogy": true}, {"formula": "Y2Se3", "space_group": "Fddd", "share_of_atoms": 0.312, "formation_energy_eV_per_atom": -2.192, "structure_is_from": "the Materials Project"}, {"formula": "InSe", "space_group": "R3m", "share_of_atoms": 0.125, "formation_energy_eV_per_atom": -0.654, "structure_is_from": "the Materials Project"}, {"formula": "In", "share_of_atoms": 0.062}], "energy_above_that_mixture_meV_per_atom": 20}, "notes_on_the_results": {"notes": ["Through its 6 Se, Y shares edges with 6 Y and 3 In, and corners with 3 In. Through its 6 Se, In shares edges with 6 Y and 6 In, and corners with 6 Y. That count leaves out Rb.", "No moments survive from a start with parallel spins.", "The band gap is indirect, from A to M. The least direct gap lies at L."], "on_the_method": {"known_error": "On compounds with a large volume per atom in our tests, it missed measured formation enthalpies by 0.06 eV per atom and volumes by 1.7% on average. Its competing phases and elements may have used any of our builds. Put on one zero, their energies agreed within 0.13 meV per atom in nine of ten, but about one magnetic run in fifty ended in another state."}}, "run_times": {"relaxation_and_ground_state": ["The learned potential PET-MAD, first guess at the structure, which DFT may not use (8 atoms): 11 s on 4 vCPUs (AMD EPYC).", "r²SCAN+rVV10 single point (8 atoms, 72 k-points, spin-polarised): 17 s on 4 vCPUs (Intel Xeon).", "r²SCAN+rVV10 relaxation (8 atoms, 72 k-points, 6 steps): 25 s on 4 vCPUs (Intel Xeon).", "r²SCAN+rVV10 relaxation (8 atoms, 243 k-points, 4 steps): 7 s on 16 vCPUs (Intel Xeon).", "r²SCAN+rVV10 single point with band energies, 2 runs (8 atoms, 72 k-points): 14 s (bands at 37 k-points) and 30 s (bands at 48 k-points) on 4 vCPUs (Intel Xeon).", "Together these used 8.3 vCPU-minutes."]}}